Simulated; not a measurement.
{"formula": "AgAuC4S4O12F12", "space_group": "C2/c", "property": "electric field gradients and quadrupole couplings", "method": {"name": "r²SCAN+rVV10", "program": "dft", "known_error": "These runs use's own PAW data, which differ from the ground state's."}, "notes": ["The gradients are for atoms at rest. Vzz is the tensor's principal value of largest size. A coupling is the size of eQVzz/h, for the isotope's tabulated quadrupole moment Q (Stone, IAEA, INDC(NDS)-0833, 2021). A site's number counts its element's sites in the structure's order.", "Spin–orbit coupling is left out, which can move the gradients at and beside Au. In our tests it moved some heavy elements' by next to nothing, and Bi's in Bi₂Se₃ by over half.", "The remaining notes are on the crystal's structure and ground state.", "r²SCAN+rVV10 puts Cu's and Ag's filled d levels too high, so such a compound's gap is typically 0.8 to 1.5 eV too narrow, and can close."], "caution": "Some of these results are doubtful; see the notes after them.", "values": {"sites": {"Ag": {"Vzz_1e21_V_per_m2": -4.37, "asymmetry": 0.02}, "Au": {"Vzz_1e21_V_per_m2": -12.3, "asymmetry": 0.48, "Vzz_axis": "at 87° to its shortest bond (to O)", "isotope": "197Au", "quadrupole_coupling_size_MHz": 162, "highest_NQR_line_MHz": 84.1}, "C1": {"Vzz_1e21_V_per_m2": -2.74, "asymmetry": 0.03}, "C2": {"Vzz_1e21_V_per_m2": -2.81, "asymmetry": 0.02}, "S1": {"Vzz_1e21_V_per_m2": 4.36, "asymmetry": 0.62, "isotope": "33S", "quadrupole_coupling_size_MHz": 7.32, "highest_NQR_line_MHz": 3.89}, "S2": {"Vzz_1e21_V_per_m2": 4.93, "asymmetry": 0.64, "isotope": "33S", "quadrupole_coupling_size_MHz": 8.27, "highest_NQR_line_MHz": 4.41}, "O1": {"Vzz_1e21_V_per_m2": 11.5, "asymmetry": 0.16, "isotope": "17O", "quadrupole_coupling_size_MHz": 7.13, "highest_NQR_line_MHz": 2.13}, "O2": {"Vzz_1e21_V_per_m2": 14.8, "asymmetry": 0.75, "isotope": "17O", "quadrupole_coupling_size_MHz": 9.19, "highest_NQR_line_MHz": 2.53}, "O3": {"Vzz_1e21_V_per_m2": 15.3, "asymmetry": 0.82, "isotope": "17O", "quadrupole_coupling_size_MHz": 9.49, "highest_NQR_line_MHz": 2.59}, "O4": {"Vzz_1e21_V_per_m2": 10.8, "asymmetry": 0.23, "isotope": "17O", "quadrupole_coupling_size_MHz": 6.69, "highest_NQR_line_MHz": 1.99}, "O5": {"Vzz_1e21_V_per_m2": 11.4, "asymmetry": 0.26, "isotope": "17O", "quadrupole_coupling_size_MHz": 7.03, "highest_NQR_line_MHz": 2.08}, "O6": {"Vzz_1e21_V_per_m2": 11.1, "asymmetry": 0.12, "isotope": "17O", "quadrupole_coupling_size_MHz": 6.86, "highest_NQR_line_MHz": 2.05}, "F1": {"Vzz_1e21_V_per_m2": 27.5, "asymmetry": 0.02}, "F2": {"Vzz_1e21_V_per_m2": 27.4, "asymmetry": 0.04}, "F3": {"Vzz_1e21_V_per_m2": 27.3, "asymmetry": 0.02}, "F4": {"Vzz_1e21_V_per_m2": 27.5, "asymmetry": 0.03}, "F5": {"Vzz_1e21_V_per_m2": 27.5, "asymmetry": 0.02}, "F6": {"Vzz_1e21_V_per_m2": 27.4, "asymmetry": 0.04}}}, "structure": {"cell": {"a": 21.672, "b": 4.787, "c": 17.236, "beta": 101.89}, "sites": [["Ag", "4e", 0, 0.3502, 0.25], ["Au", "4a", 0, 0, 0], ["C", "8f", 0.171, 0.2192, 0.9078], ["C", "8f", 0.1732, 0.1799, 0.6468], ["S", "8f", 0.0846, 0.1593, 0.8811], ["S", "8f", 0.0925, 0.3315, 0.6265], ["O", "8f", 0.0542, 0.4273, 0.878], ["O", "8f", 0.0523, 0.0656, 0.6091], ["O", "8f", 0.0773, 0.0118, 0.4533], ["O", "8f", 0.0859, 0.4924, 0.0582], ["O", "8f", 0.0755, 0.0077, 0.3104], ["O", "8f", 0.0867, 0.4467, 0.7015], ["F", "8f", 0.1858, 0.3774, 0.9719], ["F", "8f", 0.1881, 0.348, 0.8472], ["F", "8f", 0.1878, 0.0884, 0.5801], ["F", "8f", 0.2004, 0.0247, 0.4204], ["F", "8f", 0.1763, -0.0296, 0.6977], ["F", "8f", 0.2135, 0.6213, 0.178]], "relaxed_in": "r²SCAN+rVV10", "starting_structure": "a calculated one from the Materials Cloud three-dimensional crystals database, as copied in the data set Massive Atomic Diversity"}, "ground_state": {"method": "r²SCAN+rVV10", "program": "dft", "energy_above_hull_meV_per_atom": 193, "magnetic_order": "none"}, "notes_on_the_results": {"notes": ["By Löwdin's projections in the DFT code, Au's d orbitals hold 8.98 electrons, and dxy + dx²−y² − (dxz + dyz)/2 − dz² is −0.72, with z along the axis of Vzz. These counts move charge from anions to cations, so they compare only between sites with like neighbours, and to about 0.03 electron. A positive imbalance makes Vzz more positive, but uneven p orbitals, which aren't counted, often outweigh it.", "The gradient at Au is less sure than the known error says. Those of linear gold(I) were 11 to 38% too small, and those of square-planar gold(III) up to 1.9 mm/s off, most of all where the measured one is near zero.", "Where the asymmetry is near 1, Vzz's sign and axis say little.", "The remaining notes are on the crystal's structure and ground state.", "The crystal's relaxation moved far from the starting structure."]}, "run_times": {"this_property": ["r²SCAN+rVV10 single point with electric field gradients (68 atoms, 60 k-points): 3.5 min on 4 vCPUs (Intel Xeon).", "r²SCAN+rVV10 single point (68 atoms, 60 k-points): 75 s on 16 vCPUs (AMD EPYC).", "Together these used 34 vCPU-minutes."]}}